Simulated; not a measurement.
{"formula": "WTeO6", "space_group": "Fm-3m", "property": "orbital make-up of the electronic states", "method": {"name": "r²SCAN, with Löwdin's projections of the states", "program": "our DFT code", "known_error": "In our tests on 61 crystals, our DFT code and VASP agreed within 0.05 eV on a centre and 1 point on a share nine times in ten, but another choice of orbitals often changes a share by 10 to 60% of itself, and typically moves a centre by 0.1 eV, or by 0.3 for an early metal's d and 0.7 for a metal's p."}, "notes": ["Our DFT code projects the states on free atoms' orbitals, made orthogonal by Löwdin's method, and our own script averages over energy, so counts and shares are approximate.", "A shell's centre is the mean energy of the middle 80% of its filled states, over all its element's atoms, and its marks are the means around their 10% and 90% points. Its count includes its share of the bonds, so a formally empty shell has one too.", "What a shell has below the lowest energy that is counted, as in the 2s bands of N, O and F, is left out, so its count can be short.", "Energies are from the valence-band top, and states are counted down to −12 eV, or −17 for Te 5s. A shell may have gaps between its marks, so its centre is a mean and needn't be a level. Weight in a distant band can pull a mark far out, and the centre too.", "The shares of the highest filled and the lowest empty state are means over any states that are degenerate with them. Those within 0.3 eV can differ, since a flatter band nearby can outweigh that state.", "The rest of the states lies in shells that aren't named, such as most elements' outer s, or in no orbital, as between the atoms. Most metals' empty p shells aren't projected on, so their neighbours' counts and shares take in part of that weight.", "These states are calculated without spin–orbit coupling, which would split Te 5p and W 5d.", "The remaining notes are on the crystal's structure and ground state.", "The gap in r²SCAN is typically 20 to 30% too narrow, by our tests."], "structure": {"cell": {"a": 7.548}, "sites": [["W", "4a", 0, 0, 0], ["Te", "4b", 0.5, 0.5, 0.5], ["O", "24e", 0.25, 0, 0]], "relaxed_in": "r²SCAN", "starting_structure": "a calculated one from the Materials Project"}, "values": {"filled_shells": {"W 5d": {"electrons_per_atom": 3.1, "centre_eV": -4.87, "lower_mark_eV": -8.3, "upper_mark_eV": -3.2}, "Te 5s": {"electrons_per_atom": 0.5, "centre_eV": -10.6, "lower_mark_eV": -11.1, "upper_mark_eV": -8.8}, "Te 5p": {"electrons_per_atom": 1.1, "centre_eV": -6.61, "lower_mark_eV": -7.8, "upper_mark_eV": -3.1}, "O 2p": {"electrons_per_atom": 5.0, "centre_eV": -2.86, "lower_mark_eV": -6.9, "upper_mark_eV": -0.7}}, "shares_within_0.3_eV_of_the_valence_band_top_percent": {"O 2p": 99, "the rest": 1}, "shares_within_0.3_eV_of_the_conduction_band_bottom_percent": {"Te 5s": 32, "W 5d": 25, "O 2p": 16, "the rest": 27}, "shares_of_the_highest_filled_state_percent": {"O 2p": 100}, "shares_of_the_lowest_empty_state_percent": {"Te 5s": 32, "W 5d": 26, "O 2p": 13, "the rest": 28}}, "ground_state": {"method": "r²SCAN", "program": "our DFT code", "energy_above_hull_meV_per_atom": 58, "magnetic_order": "none"}, "notes_on_the_results": {"notes": ["The remaining notes are on the crystal's structure and ground state.", "Another structure of this formula, one from the Materials Project in space group R-3, lies 36 meV per atom below the crystal."]}, "run_times": {"this_property": ["Our DFT code, r²SCAN single point with density of states (8 atoms, 6×6×6 k-mesh, 13×13×13 k-mesh for the density of states): 11 s on 4 vCPUs (Intel Xeon)."]}}